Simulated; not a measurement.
{"formula": "CaMgSn", "space_group": "Pnma", "property": "band gap", "method": {"name": "HSE06, without phonons or spin–orbit coupling, but for the values that name the coupling", "program": "dft", "known_error": "In our tests HSE06 closed several narrow gaps, of up to 0.3 eV, and an optical one of 0.75 eV. A zero can also be false where the real crystal has a lower symmetry."}, "caution": "The crystal's structure or ground state is in some doubt; see the notes after the results.", "structure": {"cell": {"a": 7.871, "b": 4.695, "c": 8.745}, "sites": [["Ca", "4c", 0.0188, 0.25, 0.1837], ["Mg", "4c", 0.1432, 0.25, 0.5635], ["Sn", "4c", 0.2664, 0.25, 0.8849]], "relaxed_in": "r²SCAN", "starting_structure": "a measured one from the Crystallography Open Database"}, "values": {"band_gap_eV": 0.0, "band_gap_with_spin_orbit_eV": 0.0}, "ground_state": {"method": "r²SCAN", "program": "dft", "energy_above_hull_meV_per_atom": 0, "band_gap_eV": 0.0, "band_gap_with_spin_orbit_eV": 0.0, "magnetic_order": "none"}, "notes_on_the_results": {"notes": ["The valence and conduction bands overlap, by at least 0.03 eV.", "When HSE06 is made self-consistent with spin–orbit coupling, any gap is still under 0.05 eV.", "The remaining notes are on the crystal's structure and ground state.", "Learned potentials relaxed some other structures of this formula and put them higher, and DFT didn't calculate them, so one may still be lower.", "The ground state's bands, in r²SCAN, touch or overlap only slightly, and that functional can close a real gap."]}, "run_times": {"this_property": ["HSE06 single point with band energies (12 atoms, 54 k-points, bands at 5 k-points): 2.5 min on 16 vCPUs (AMD EPYC).", "HSE06+SOC single point with band energies (12 atoms, 54 k-points, bands at 2 k-points): 14 min on 32 vCPUs (AMD EPYC).", "Together these used 8.2 vCPU-hours."]}}